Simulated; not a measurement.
{"formula": "Pd6GaAl", "space_group": "Cmmm", "property": "relaxed structure and formation energy", "method": {"name": "r²SCAN", "program": "dft", "known_error": "On alloys and other crystals with few anions or none in our tests, it missed measured formation enthalpies by 0.05 eV per atom and volumes by 1.5% on average. Its competing phases and elements may have used any of our builds. Put on one zero, their energies agreed within 0.13 meV per atom in nine of ten, but about one magnetic run in fifty ended in another state."}, "notes": ["A learned potential took the relaxation's first steps, and DFT finished it. No distortion of lower symmetry was looked for, except any that an order of spins or orbitals brings, so the crystal may be unstable against one.", "The hull is built from a list of measured and predicted phases of these elements, in the same method. Most of those were relaxed by a learned potential and then loosely by DFT, which in a few left the potential's cell as it was.", "In our tests the cohesive energies of 22 transition metals missed by 0.4 eV per atom on average, and a compound carries its elements' errors in proportion.", "The states at the Fermi level are averaged over about 0.1 eV.", "A label such as Pd1 counts that element's sites, in the structure's order.", "The formation energy is relative to fcc Pd (ferromagnetic in r²SCAN, unlike the real metal; the moments lower that metal by about 10 meV per Pd atom), α-Ga and fcc Al."], "caution": "Some of these results are doubtful; see the notes after them.", "structure": {"cell": {"a": 7.556, "b": 7.62, "c": 4.077}, "sites": [["Pd", "4e", 0.25, 0.25, 0], ["Pd", "4h", 0.1937, 0, 0.5], ["Pd", "4j", 0, 0.3075, 0.5], ["Ga", "2a", 0, 0, 0], ["Al", "2b", 0.5, 0, 0]], "relaxed_in": "r²SCAN", "before_relaxation": {"source": "a calculated one from the Alexandria database", "space_group": "Cmmm", "cell": {"a": 7.62, "b": 7.688, "c": 4.117}, "sites": [["Pd", "4e", 0.25, 0.25, 0], ["Pd", "4h", 0.1944, 0, 0.5], ["Pd", "4j", 0, 0.3071, 0.5], ["Ga", "2a", 0, 0, 0], ["Al", "2b", 0.5, 0, 0]]}}, "values": {"formation_energy_eV_per_atom": -0.566, "energy_above_hull_meV_per_atom": 15, "cohesive_energy_eV_per_atom": 4.44, "band_gap_eV": 0.0, "states_at_fermi_level_per_eV_per_atom": 0.42, "unenhanced_sommerfeld_coefficient_mJ_per_K2_per_mol_of_atoms": 0.98, "density_g_per_cm3": 10.4, "volume_Å3_per_atom": 14.67, "magnetic_order": "none", "dimensions_of_bonding": 3, "is_polar": false, "nearest_neighbours_Å": {"Pd–Al": 2.51, "Pd–Ga": 2.51}, "neighbours": {"Pd1": "2 Ga at 2.68 Å, 2 Al at 2.68 Å and 8 Pd (4 at 2.81 and 4 at 2.82 Å) [cuboctahedron]", "Pd2": "2 Ga at 2.51 Å, 9 Pd at 2.74 to 2.93 Å and 2 Al at 3.08 Å", "Pd3": "2 Al at 2.51 Å, 9 Pd at 2.74 to 2.93 Å and 2 Ga at 3.11 Å", "Ga": "12 Pd (4 at 2.51, 4 at 2.68 and 4 at 3.11 Å)", "Al": "12 Pd (4 at 2.51, 4 at 2.68 and 4 at 3.08 Å)"}, "shortest_distances_of_other_pairs_Å": {"Ga–Al": 3.78}, "lowest_mixture_of_other_formulas": [{"formula": "Pd13Ga5", "space_group": "C2/m", "share_of_atoms": 0.45, "formation_energy_eV_per_atom": -0.558, "structure_is_from": "the Materials Project"}, {"formula": "Pd13Al5", "space_group": "C2/m", "share_of_atoms": 0.3, "formation_energy_eV_per_atom": -0.714, "structure_is_by_analogy": true}, {"formula": "Pd5Al", "space_group": "Pnma", "share_of_atoms": 0.25, "formation_energy_eV_per_atom": -0.463, "structure_is_from": "the Materials Project"}], "energy_above_that_mixture_meV_per_atom": 15}, "notes_on_the_results": {"notes": ["Learned potentials relaxed some other structures of this formula and put them higher, and DFT didn't calculate them, so one may still be lower. The nearest is in space group P4/mmm, and is estimated to lie about 30 meV per atom higher.", "The relaxed crystal is itself among the listed phases, one from Alexandria.", "No lower state came from starting with parallel spins."]}, "run_times": {"relaxation_and_ground_state": ["The learned potential PET-MAD, first guess at the structure, which DFT may not use (8 atoms): 14 s on 4 vCPUs (AMD EPYC).", "r²SCAN single point, 5 runs (8 atoms): from 10 s (72 k-points, spin-polarised) to 25 s (800 k-points) on 4 vCPUs (AMD EPYC), summing to 79 s.", "r²SCAN relaxation (8 atoms, 300 k-points, 6 steps): 10 s on 16 vCPUs (AMD EPYC).", "r²SCAN single point with band energies (8 atoms, 360 k-points, bands at 283 k-points): 9 s on 16 vCPUs (AMD EPYC).", "Together these used 11 vCPU-minutes."]}}